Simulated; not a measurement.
{"material": "amorphous SiO₂/largely crystalline HfO₂ with an oxide layer of La, at 3.6×10¹⁴ cations/cm²", "family": "thinner and thicker dipole layers between amorphous silica and largely crystalline hafnia", "design": {"dopant": "La", "codopant": null, "share": 50, "cations": 4}, "added_cations_1e14_per_cm2": {"La": 3.63}, "method": "Learned potentials made this structure. NEP89 quenched the two films, and PET-MAD relaxed them, and then, with every mass set to 25 u, melted the middle of the stack at 5000 K, held it at 3200 K for 4.5 ps, cooled it to 1400 K in 9 ps and then to 100 K, and relaxed it. r²SCAN at 500 eV (PAW, Γ point, dipole correction) then relaxed it for up to 12 steps, towards 0.12 eV/Å. Atoms tagged 0 stayed where the potentials put them, and those tagged 2 moved as one body. The undoped stacks' and crystalline oxides' values were calculated beforehand in the DFT code, with the same PAW files. A threshold shift is the vacuum step of a blank, which is the same stack with a layer of HfO₂, less this stack's. The blank's layer has as many cations as this one. What HSE06 adds to the blank is taken from a blank with eight. No cell was tested for whether bonds still join the silica to the hafnia.", "check_against_measurements": "At this dose the method failed its check. With La, Al and Y, mean shifts from the blank were 0.165 V off, where predicting no shift gives 0.166, though the three came out in the measured order. From the stack with no layer, which wasn't the check's zero, they were 0.05 V off. The measured values were interpolated or scaled from other doses, and the other elements and quantities are unchecked at this one. Measured with La alone, in other stacks: −55 mV for each 10¹⁴/cm² (Suarez-Segovia et al., IEEE Electron Device Letters), and −0.35 V from a cap of unknown dose (Sato et al., VLSI Symposium 2008).", "limits": "There is no silicon channel, gate metal or fixed charge, and the layer was put at the interface by hand. The potentials have no explicit long-range electrostatics. PET-MAD's energies favour large dipoles more than r²SCAN's do, so it probably exaggerates differences between layers. The slab's free faces can set its gap. The melt's height is fixed by an assumed volume for each oxide, which the added thickness mostly repeats.", "note": "This is one small glass. Its step scatters from glass to glass by 0.6 to 1.2 V, depending on the layer, so only the mean of many is a prediction. A state's shares are as the DFT code divides it among the atoms, and another division would give other shares.", "zero_of_the_shifts": "The blank only adds HfO₂ to HfO₂, which should shift nothing, yet its vacuum step lies 0.21 ± 0.05 V from that of the stack with no layer, for an unknown cause. So the zero of these shifts is unsure by about that much, and those from the blank were mostly more negative than the measured ones.", "threshold_shift_of_all_cells_V": {"mean": -0.358, "standard_error": 0.069, "cells": 128, "mean_from_the_stack_with_no_layer": -0.145}, "r2SCAN": {"vacuum_step_hafnia_less_silica_eV": -1.152, "slab_gap_eV": 4.175, "highest_filled_state_shares": {"O": 0.96, "Si": 0.02, "Hf": 0.01, "La": 0.02}, "lowest_empty_state_shares": {"O": 0.4, "Si": 0.0, "Hf": 0.6, "La": 0.0}, "threshold_shift_V": -0.229, "largest_force_left_eV_per_angstrom": 0.113, "dopants": {"La": {"effective_coordination_number": 5.14, "oxygen_bond_angstrom": 2.424, "share_of_its_oxygens_on_Si": 0.5, "share_of_its_oxygens_on_Hf": 0.55}}, "Si_O_Si_bridges": 43, "oxygens_on_one_Si": 10, "O_O_bonds": 0}, "structure_from_the_learned_potentials": {"cell_angstrom": [10.5, 10.5, 28.0], "elements": "O O Si O O O O O O O Si O O O Si Si O O Si Si O O Si Si O O Si O Si Si O Si Si Si Si Si O Si Si O Si O Si O O O O O Si O O O O O O Si O O O O O O O Si O O Si O O O O O Hf O O Hf O O O O O Hf Hf Hf O Hf O O O O Hf O O O Hf O O Hf Hf O O O O O O O Hf O O O Hf Hf Hf O O O O O O O O Hf O O O Hf Hf Hf O Hf O Hf O O Hf O O O O Hf Hf Hf O O La O O O O La La La O O", "tags": "0101110100101101000010010111110001110000000001010000111101111101111110002112122122111122222122111122112112122111211221212211211212222112112212211111111111", "positions_angstrom": [[8.918, 8.432, 8.365], [3.081, 9.058, 14.341], [9.775, 1.052, 7.131], [7.679, 10.018, 10.141], [9.773, 8.666, 10.892], [5.493, 0.604, 11.079], [4.837, 8.443, 7.963], [6.689, 7.054, 17.805], [6.283, 1.078, 8.578], [0.777, 1.049, 6.544], [5.902, 8.102, 13.13], [5.702, 6.305, 5.534], [0.447, 0.514, 11.083], [5.099, 6.699, 9.999], [7.134, 6.383, 6.406], [2.217, 10.046, 13.439], [3.78, 4.45, 5.279], [2.109, 9.531, 5.419], [1.842, 8.138, 6.26], [5.511, 2.351, 7.933], [5.382, 7.648, 14.609], [2.535, 3.349, 7.233], [4.111, 5.93, 5.93], [8.059, 3.797, 10.524], [6.579, 3.515, 7.71], [1.127, 9.069, 12.669], [0.473, 1.582, 9.888], [0.757, 5.478, 11.658], [10.361, 9.774, 11.908], [8.499, 8.627, 9.897], [4.159, 5.885, 7.554], [8.142, 3.76, 7.432], [2.794, 3.078, 8.802], [7.955, 0.036, 13.87], [1.367, 4.144, 11.077], [2.42, 4.078, 13.772], [8.94, 2.442, 6.832], [2.239, 0.499, 6.117], [9.228, 8.556, 6.774], [8.087, 7.658, 6.005], [5.133, 6.892, 8.397], [8.111, 5.044, 6.407], [3.501, 2.99, 5.968], [4.367, 2.756, 9.002], [4.866, 2.257, 6.458], [0.209, 3.033, 10.578], [2.849, 6.98, 5.611], [6.771, 4.814, 10.574], [3.508, 9.333, 8.292], [3.264, 0.193, 7.398], [6.653, 6.576, 7.949], [2.259, 8.384, 7.829], [7.628, 7.369, 10.36], [2.998, 5.591, 13.906], [2.386, 3.486, 12.224], [4.285, 9.988, 11.265], [0.204, 7.961, 6.317], [2.309, 4.297, 9.732], [7.531, 2.23, 10.524], [6.336, 6.691, 12.436], [4.84, 8.691, 12.032], [9.306, 10.197, 13.029], [8.663, 4.085, 8.943], [6.806, 0.862, 10.09], [3.56, 9.67, 9.869], [8.643, 4.009, 12.052], [6.468, 6.365, 10.841], [1.952, 1.743, 9.245], [8.152, 10.495, 15.458], [9.102, 10.183, 6.522], [2.8, 1.732, 5.186], [9.939, 0.973, 8.751], [10.292, 7.962, 22.387], [3.204, 10.39, 17.042], [8.915, 2.778, 18.411], [6.792, 2.714, 22.39], [5.11, 4.668, 19.118], [1.545, 4.007, 22.762], [3.292, 1.239, 21.0], [10.334, 5.492, 17.282], [10.29, 9.213, 20.804], [3.292, 2.712, 22.388], [4.379, 9.028, 15.786], [10.3, 9.537, 18.58], [1.556, 0.003, 19.232], [8.371, 6.169, 17.024], [8.542, 1.568, 22.814], [3.292, 6.49, 21.002], [6.793, 6.489, 21.002], [8.54, 9.257, 22.762], [8.542, 5.376, 21.289], [3.944, 2.548, 17.499], [10.293, 6.491, 20.998], [1.541, 1.566, 22.812], [5.062, 0.938, 17.353], [4.902, 10.334, 19.155], [1.034, 7.352, 15.648], [10.374, 4.079, 18.723], [3.292, 7.963, 22.389], [5.042, 1.566, 22.813], [1.404, 2.94, 18.211], [8.454, 5.223, 19.088], [10.291, 1.24, 21.001], [1.318, 8.094, 18.553], [0.954, 4.049, 14.457], [5.042, 6.816, 22.814], [8.219, 3.841, 14.061], [6.791, 9.212, 20.805], [10.291, 3.964, 20.807], [6.051, 9.55, 17.042], [7.063, 8.796, 18.544], [8.632, 1.373, 16.845], [6.793, 7.962, 22.389], [8.47, 10.343, 19.092], [1.623, 5.314, 19.208], [5.038, 4.007, 22.762], [8.538, 4.009, 22.764], [6.935, 9.322, 13.373], [6.792, 1.24, 21.002], [6.735, 1.944, 17.675], [8.544, 6.816, 22.814], [5.042, 0.126, 21.289], [3.59, 7.835, 17.244], [4.947, 0.568, 15.319], [3.292, 3.963, 20.804], [3.214, 4.008, 18.637], [6.963, 3.796, 18.628], [1.541, 0.127, 21.286], [6.993, 4.659, 16.87], [5.042, 5.377, 21.289], [5.041, 9.257, 22.762], [8.54, 0.128, 21.289], [6.792, 3.962, 20.806], [3.481, 3.16, 14.632], [3.049, 9.262, 18.698], [1.54, 9.257, 22.76], [9.049, 2.692, 15.49], [8.956, 8.117, 17.839], [3.292, 9.211, 20.804], [10.292, 2.713, 22.39], [1.662, 6.585, 17.26], [1.541, 5.377, 21.289], [1.541, 6.816, 22.814], [7.395, 1.5, 13.452], [5.118, 1.921, 13.446], [6.259, 3.889, 14.141], [1.556, 0.751, 14.207], [3.278, 0.218, 12.311], [8.644, 5.657, 14.95], [4.87, 5.3, 15.408], [1.742, 1.911, 16.097], [0.461, 6.38, 13.755], [10.384, 0.438, 17.152], [3.081, 5.145, 16.986]]}, "structure_after_r2SCAN": {"cell_angstrom": [10.5, 10.5, 28.0], "elements": "O O Si O O O O O O O Si O O O Si Si O O Si Si O O Si Si O O Si O Si Si O Si Si Si Si Si O Si Si O Si O Si O O O O O Si O O O O O O Si O O O O O O O Si O O Si O O O O O Hf O O Hf O O O O O Hf Hf Hf O Hf O O O O Hf O O O Hf O O Hf Hf O O O O O O O Hf O O O Hf Hf Hf O O O O O O O O Hf O O O Hf Hf Hf O Hf O Hf O O Hf O O O O Hf Hf Hf O O La O O O O La La La O O", "tags": "0101110100101101000010010111110001110000000001010000111101111101111110002112122122111122222122111122112112122111211221212211211212222112112212211111111111", "positions_angstrom": [[8.918, 8.432, 8.365], [3.02, 8.981, 14.17], [9.775, 1.052, 7.131], [7.632, 9.984, 10.118], [9.707, 8.666, 10.901], [5.466, 0.613, 11.036], [4.837, 8.443, 7.963], [6.535, 7.13, 17.558], [6.283, 1.078, 8.578], [0.777, 1.049, 6.544], [5.918, 8.081, 13.042], [5.702, 6.305, 5.534], [0.443, 0.523, 11.05], [5.076, 6.671, 9.988], [7.134, 6.383, 6.406], [2.171, 10.014, 13.322], [3.78, 4.45, 5.279], [2.109, 9.531, 5.419], [1.842, 8.138, 6.26], [5.511, 2.351, 7.933], [5.368, 7.675, 14.515], [2.535, 3.349, 7.233], [4.111, 5.93, 5.93], [8.056, 3.781, 10.498], [6.579, 3.515, 7.71], [1.075, 9.042, 12.56], [0.473, 1.592, 9.866], [0.673, 5.54, 11.456], [10.314, 9.806, 11.867], [8.457, 8.6, 9.885], [4.159, 5.885, 7.554], [8.142, 3.76, 7.432], [2.794, 3.078, 8.802], [7.885, 0.053, 13.757], [1.303, 4.189, 10.958], [2.319, 4.17, 13.628], [8.94, 2.442, 6.832], [2.239, 0.499, 6.117], [9.228, 8.556, 6.774], [8.087, 7.658, 6.005], [5.133, 6.892, 8.397], [8.111, 5.044, 6.407], [3.501, 2.99, 5.968], [4.367, 2.756, 9.002], [4.866, 2.257, 6.458], [0.162, 3.055, 10.493], [2.849, 6.98, 5.611], [6.734, 4.762, 10.528], [3.508, 9.333, 8.292], [3.264, 0.193, 7.398], [6.653, 6.576, 7.949], [2.259, 8.384, 7.829], [7.617, 7.316, 10.328], [2.925, 5.668, 13.706], [2.301, 3.53, 12.104], [4.281, 9.98, 11.227], [0.204, 7.961, 6.317], [2.28, 4.333, 9.648], [7.561, 2.205, 10.504], [6.326, 6.642, 12.396], [4.86, 8.681, 11.957], [9.301, 10.293, 12.993], [8.663, 4.085, 8.943], [6.804, 0.853, 10.084], [3.53, 9.658, 9.856], [8.64, 4.036, 12.008], [6.448, 6.314, 10.805], [1.964, 1.746, 9.253], [8.017, 10.526, 15.35], [9.102, 10.183, 6.522], [2.8, 1.732, 5.186], [9.939, 0.973, 8.751], [10.135, 8.031, 22.126], [3.078, 10.425, 16.801], [8.734, 2.84, 18.267], [6.635, 2.783, 22.128], [4.952, 4.745, 18.848], [1.388, 4.076, 22.5], [3.135, 1.308, 20.739], [10.189, 5.562, 17.039], [10.134, 9.282, 20.542], [3.135, 2.782, 22.126], [4.291, 9.047, 15.62], [10.162, 9.588, 18.34], [1.41, 0.064, 18.98], [8.251, 6.28, 16.791], [8.385, 1.637, 22.552], [3.135, 6.559, 20.74], [6.636, 6.558, 20.74], [8.384, 9.326, 22.5], [8.386, 5.446, 21.028], [3.75, 2.589, 17.274], [10.136, 6.56, 20.736], [1.384, 1.635, 22.55], [4.904, 1.013, 17.101], [4.748, 10.413, 18.906], [0.88, 7.444, 15.416], [10.211, 4.152, 18.476], [3.135, 8.032, 22.127], [4.885, 1.636, 22.552], [1.23, 3.011, 17.991], [8.309, 5.316, 18.836], [10.135, 1.309, 20.74], [1.16, 8.158, 18.294], [0.84, 4.157, 14.276], [4.886, 6.886, 22.552], [8.15, 3.899, 13.986], [6.634, 9.281, 20.544], [10.134, 4.033, 20.546], [5.927, 9.638, 16.832], [6.908, 8.859, 18.32], [8.482, 1.401, 16.731], [6.636, 8.031, 22.127], [8.316, 10.439, 18.811], [1.461, 5.386, 18.958], [4.881, 4.076, 22.501], [8.382, 4.078, 22.502], [7.013, 9.241, 13.232], [6.635, 1.309, 20.74], [6.549, 2.063, 17.417], [8.388, 6.885, 22.552], [4.885, 0.195, 21.027], [3.455, 7.861, 17.046], [4.817, 0.594, 15.081], [3.135, 4.032, 20.542], [3.052, 4.071, 18.383], [6.814, 3.888, 18.374], [1.384, 0.196, 21.025], [6.902, 4.739, 16.612], [4.885, 5.446, 21.028], [4.884, 9.326, 22.5], [8.384, 0.197, 21.027], [6.635, 4.031, 20.544], [3.362, 3.236, 14.487], [2.896, 9.319, 18.451], [1.383, 9.326, 22.498], [8.987, 2.729, 15.396], [8.806, 8.186, 17.605], [3.135, 9.28, 20.543], [10.135, 2.782, 22.128], [1.512, 6.648, 17.008], [1.384, 5.446, 21.028], [1.384, 6.886, 22.552], [7.276, 1.479, 13.304], [5.008, 2.02, 13.278], [6.187, 3.925, 14.0], [1.477, 0.715, 14.055], [3.248, 0.21, 12.235], [8.566, 5.748, 14.733], [4.762, 5.355, 15.236], [1.543, 1.977, 15.884], [0.307, 6.491, 13.505], [10.261, 0.505, 16.947], [2.917, 5.194, 16.74]]}, "run_times": ["melt and quench of 2 cells with the learned potential PET-MAD, 64 runs (154 atoms): 1,943 to 4,357 s each on 4 vCPUs (AMD EPYC, Intel Xeon).", "r²SCAN relaxation, 128 runs (154 atoms): 103 to 865 s each on 16 vCPUs (AMD EPYC, Intel Xeon).", "HSE06 single point, 4 runs (154 atoms): 361 to 417 s each on 16 vCPUs (AMD EPYC)."]}